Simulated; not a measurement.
{"formula": "Ra3V2Se8", "space_group": "R-3m", "property": "electric field gradients and quadrupole couplings", "method": {"name": "r²SCAN+rVV10", "program": "dft", "known_error": "In our tests on 74 crystals, 83 quadrupole couplings of various elements lay typically 10% from the measured ones, and within 25% four times in five, though small ones can be far off."}, "notes": ["The gradients are for atoms at rest. Vzz is the tensor's principal value of largest size. A coupling is the size of eQVzz/h, for the isotope's tabulated quadrupole moment Q (Stone, IAEA, INDC(NDS)-0833, 2021). A site's number counts its element's sites in the structure's order.", "We haven't compared a gradient at Ra1 and Ra2 with measurement, so the known error doesn't cover it.", "The values leave out spin–orbit coupling.", "The remaining notes are on the crystal's structure and ground state.", "Nearly all the compounds of Ra from which the hull is built are copies of like elements' compounds, so a missing competing phase is likelier than usual."], "caution": "The crystal's structure or ground state is in some doubt; see the notes after the results.", "values": {"sites": {"Ra1": {"Vzz_1e21_V_per_m2": -21.6, "asymmetry": 0.0}, "Ra2": {"Vzz_1e21_V_per_m2": -1.35, "asymmetry": 0.0}, "V": {"Vzz_1e21_V_per_m2": -1.76, "asymmetry": 0.0, "Vzz_axis": "along c (towards a neighbouring Se)", "isotope": "51V", "quadrupole_coupling_size_MHz": 2.21, "highest_NQR_line_MHz": 0.473}, "Se1": {"Vzz_1e21_V_per_m2": 0.22, "asymmetry": 0.0}, "Se2": {"Vzz_1e21_V_per_m2": -3.91, "asymmetry": 0.28}}}, "structure": {"cell": {"a": 7.028, "c": 27.886}, "sites": [["Ra", "3a", 0, 0, 0], ["Ra", "6c", 0, 0, 0.2105], ["V", "6c", 0, 0, 0.4082], ["Se", "6c", 0, 0, 0.3274], ["Se", "18h", 0.1608, 0.8392, 0.1049]], "relaxed_in": "r²SCAN+rVV10", "starting_structure": "a guess, made by putting other elements into another crystal's structure, with its cell estimated from like compounds, by learned potentials and a fit to DFT's volumes"}, "ground_state": {"method": "r²SCAN+rVV10", "program": "dft", "energy_above_hull_meV_per_atom": 4, "magnetic_order": "none"}, "notes_on_the_results": {"notes": ["By Löwdin's projections, V's d orbitals hold 3.74 electrons, and dxy + dx²−y² − (dxz + dyz)/2 − dz² is −0.05, with z along the axis of Vzz. These counts move charge from anions to cations, so they compare only between sites with like neighbours, and to about 0.03 electron. A positive imbalance makes Vzz more positive, but uneven p orbitals, which aren't counted, often outweigh it.", "The remaining notes are on the crystal's structure and ground state.", "At its size, the gap in r²SCAN+rVV10 is typically 20 to 40% too narrow, by our tests, and can be under half the real one."]}, "run_times": {"this_property": ["r²SCAN+rVV10 single point with electric field gradients (13 atoms, 108 k-points): 48 s on 4 vCPUs (Intel Xeon).", "r²SCAN+rVV10 single point (13 atoms, 108 k-points): 55 s on 4 vCPUs (Intel Xeon).", "Together these used 6.9 vCPU-minutes."]}}